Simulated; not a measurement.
{"formula": "AgCuZnGeTe4", "space_group": "I-4", "property": "surface energy and work function", "of": {"face": "(1 0 1)", "terminations": ["half a plane of Zn, with Te at 0.76 Å beneath it as cut", "half a plane of Zn, with Te at 0.62 Å beneath it as cut"]}, "method": {"name": "r²SCAN+rVV10 on a slab", "program": "dft", "known_error": "In our r²SCAN tests, work functions were 0.2 eV too low on average and up to 0.7 (37 faces of 16 crystals), and five elements' mean surface energies within 21% of measurement; compounds' are untested."}, "notes": ["The surface stress is rough: in our test on one face of a metal, it went from 0.8 to 1.9 N/m with the mesh and the thickness.", "The cut leaves half of one plane on each side, and a face that ends in a whole plane can have very different values.", "The cut breaks 4.8 Zn–Te (2.67 Å), 2.4 Ag–Te (2.72 Å) and 2.4 Cu–Te (2.54 Å) bonds per nm², for the two new faces together.", "The slab's two sides differ, so its energy and stress are their means, and any pair of numbers is in the order of the terminations.", "The slab is bare and stoichiometric. A learned potential (PET-OMat) chose its cut and starting positions, from which r²SCAN+rVV10 relaxed it, with its middle held. A reconstruction may have been missed, and no other thickness was tried.", "The values leave out spin–orbit coupling.", "The remaining notes are on the crystal's structure and ground state.", "r²SCAN+rVV10 puts Cu's and Ag's filled d levels too high, so such a compound's gap is typically 0.6 to 1.1 eV too narrow, and can close."], "caution": "Some of these results are doubtful; see the notes after them.", "structure": {"cell": {"a": 6.098, "c": 12.204}, "sites": [["Ag", "2a", 0, 0, 0], ["Cu", "2b", 0, 0, 0.5], ["Zn", "2c", 0, 0.5, 0.25], ["Ge", "2d", 0, 0.5, 0.75], ["Te", "8g", 0.2345, 0.2393, 0.6236]], "relaxed_in": "r²SCAN+rVV10", "starting_structure": "a calculated one from the Open Quantum Materials Database", "slab": {"atoms": 48, "thickness_A": 16.4, "surface_cell": {"a": 7.47, "b": 11.41, "gamma": 102.6}}}, "values": {"mean_surface_energy_J_per_m2": 0.48, "work_function_eV": null, "mean_tensile_surface_stress_averaged_over_directions_N_per_m": 0.0, "outer_atoms_move_out_from_slab_middle_A": [{"Zn": -2.29}, {"Zn": -2.06}]}, "ground_state": {"method": "r²SCAN+rVV10", "program": "dft", "energy_above_hull_meV_per_atom": 25, "magnetic_order": "none"}, "notes_on_the_results": {"notes": ["The crystal has next to no gap, but the slab has one of 0.40 eV, and its Fermi level is taken at the middle of that. So its levels are unreliable, and aren't given as values.", "Relaxing forms new Cu–Zn bonds of 2.64 Å.", "It moves Zn atoms by up to 2.6 Å, so the values are of a face that has rearranged, and may no longer end as it was cut.", "Another cut of this face gives 0.53 J/m², as the mean of its two sides."]}, "run_times": {"this_property": ["The learned potential PET-OMat, first guess at the structure, which DFT may not use (8 atoms): 14 s on 4 vCPUs (AMD EPYC).", "The learned potential PET-OMat, screening and relaxations of candidate slabs, 4 runs (at most 112 atoms): from 52 s (1 face) to 7.0 min (14 faces) on 16 vCPUs (AMD EPYC), summing to 11 min.", "r²SCAN+rVV10 relaxation in a fixed cell, 7 runs (cell with vacuum): from 91 s (24 atoms, 25 k-points, 5 steps) to 7.3 min (48 atoms, 20 k-points, 10 steps) on 16 vCPUs (AMD EPYC), summing to 27 min.", "r²SCAN+rVV10 single point, 12 runs: from 57 s (8 atoms, 1,024 k-points) to 4.3 min (48 atoms, 40 k-points, cell with vacuum) on 16 vCPUs (AMD EPYC), summing to 31 min.", "r²SCAN+rVV10 single point with band energies, 4 runs (cell with vacuum): from 2.9 min (24 atoms, 72 k-points, bands at 20 k-points) to 7.4 min (48 atoms, 45 k-points, bands at 17 k-points) on 16 vCPUs (AMD EPYC), summing to 21 min.", "Together these used 24 vCPU-hours.", "These runs were for 7 cuts of its faces together."]}}